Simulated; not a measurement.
{"formula": "La2CrO2Se2", "space_group": "P-1", "property": "relaxed structure and formation energy", "method": {"name": "r²SCAN", "program": "dft", "known_error": "On compounds other than oxides and halides in our tests, it missed measured formation enthalpies by 0.06 eV per atom and volumes by 1.6% on average. Its competing phases and elements may have used one too. Put on one zero, their energies agreed within 0.13 meV per atom in nine of ten, but about one magnetic run in fifty ended in another state."}, "notes": ["A learned potential took the relaxation's first steps, and DFT finished it. No distortion of lower symmetry was looked for, except any that an order of spins or orbitals brings, so the crystal may be unstable against one.", "The hull is built from a list of measured and predicted phases of these elements, in the same method. Most of those were relaxed by a learned potential and then loosely by DFT, which in a few left the potential's cell as it was.", "In our tests the cohesive energies of 22 transition metals missed by 0.4 eV per atom on average, and a compound carries its elements' errors in proportion.", "Our list of phases has no other structure of this formula, so none was compared.", "Its gap is called direct or indirect in the zone of the magnetic cell, which is twice as large as the crystal's primitive cell and folds its bands.", "r²SCAN can choose the wrong magnetic order, or give one to a crystal that really has none.", "r²SCAN puts the magnetic metals Cr, Fe and Co too low in energy beside many of their compounds, so this crystal's energy above the hull may be too high."], "caution": "Some of these results are doubtful; see the notes after them.", "values": {"formation_energy_eV_per_atom": -2.642, "energy_above_hull_meV_per_atom": 7, "cohesive_energy_eV_per_atom": 5.8, "band_gap_eV": 0.94, "gap_is_direct": false, "least_direct_gap_eV": 1.04, "density_g_per_cm3": 6.12, "volume_Å3_per_atom": 20.16, "magnetic_order": "antiferromagnetic", "kind_of_order_is_decided_in_this_method": true, "net_moment_μB_per_formula_unit": 0.0, "dimensions_of_bonding": 3, "is_polar": false, "nearest_neighbours_Å": {"Cr–O": 2.0, "La–O": 2.34, "Cr–Se": 2.67}, "neighbours": {"La": "3 O (1 at 2.34, 1 at 2.36 and 1 at 2.41 Å), 5 Se at 3.12 to 3.50 Å, 3 Cr (1 at 3.58, 1 at 3.59 and 1 at 3.61 Å) and 5 La at 3.76 to 4.01 Å [1 more Se at 4.04 Å]", "Cr": "2 O at 2.00 Å (180° apart) and 4 Se (2 at 2.67 and 2 at 2.99 Å) [CrO₂Se₄ octahedron, uneven bonds]", "O": "1 Cr at 2.00 Å and 3 La (1 at 2.34, 1 at 2.36 and 1 at 2.41 Å)", "Se": "2 Cr at 2.67 and 2.99 Å and 5 La at 3.12 to 3.50 Å"}, "shortest_distances_of_other_pairs_Å": {"Cr–Cr": 3.99}, "lowest_mixture_of_other_formulas": [{"formula": "La2O2Se", "space_group": "P-3m1", "share_of_atoms": 0.476, "formation_energy_eV_per_atom": -3.395, "structure_is_from": "the Materials Project"}, {"formula": "LaCrOSe2", "space_group": "Pnma", "share_of_atoms": 0.476, "formation_energy_eV_per_atom": -2.167, "structure_is_from": "the Materials Project"}, {"formula": "Cr", "share_of_atoms": 0.048}], "energy_above_that_mixture_meV_per_atom": 7}, "structure": {"cell": {"a": 3.992, "b": 6.1, "c": 6.68, "alpha": 68.43, "beta": 74.63, "gamma": 71.09}, "sites": [["La", "2i", 0.2061, 0.3548, 0.2552], ["Cr", "1a", 0, 0, 0], ["O", "2i", 0.1905, 0.691, 0.9206], ["Se", "2i", 0.4042, 0.7988, 0.3146]], "relaxed_in": "r²SCAN", "before_relaxation": {"source": "a calculated one from the Open Quantum Materials Database", "space_group": "C2/m", "cell": {"a": 11.613, "b": 3.974, "c": 7.179, "beta": 121.62}, "sites": [["La", "4i", 0.1934, 0, 0.7431], ["Cr", "2a", 0, 0, 0], ["O", "4i", 0.1964, 0, 0.0811], ["Se", "4i", 0.4426, 0, 0.6836]]}}, "notes_on_the_results": {"notes": ["The crystal's relaxation began in space group C2/m with 7 atoms in the primitive cell, and didn't keep that symmetry.", "Through its 3 O and 5 Se, La shares faces with 3 La and 1 Cr, edges with 6 La and 3 Cr, and corners with 4 La and 4 Cr. Through its 2 O and 4 Se, Cr shares faces with 2 La, edges with 6 La and 2 Cr, and corners with 8 La.", "The formation energy is relative to double hcp La, antiferromagnetic bcc Cr, O₂ molecules and trigonal Se.", "The pattern of the opposed spins is in doubt, since the order that was lowest in rougher runs seems to lack a change of structure by which the ground state gained.", "Without a U, the gap in r²SCAN of a compound with moments on an open d shell can be several times too narrow."]}, "run_times": {"relaxation_and_ground_state": ["The learned potential PET-OMat, first guess at the structure, which DFT may not use (7 atoms): 10 s on 4 vCPUs (Intel Xeon).", "r²SCAN single point, 6 runs (7 atoms, spin-polarised): from 11 s (72 k-points) to 23 s (288 k-points) on 4 vCPUs (AMD EPYC), summing to 89 s.", "r²SCAN single point, 10 runs (spin-polarised): from 6 s (14 atoms, 80 k-points, light settings) to 37 s (14 atoms, 180 k-points) on 16 vCPUs, summing to 2.3 min.", "r²SCAN relaxation, 3 runs (spin-polarised): from 11 s (7 atoms, 135 k-points, 6 steps) to 66 s (14 atoms, 180 k-points, 5 steps) on 16 vCPUs, summing to 2.2 min.", "r²SCAN single point with band energies, 3 runs (14 atoms, 180 k-points, spin-polarised): from 22 s (bands at 44 k-points) to 93 s (bands at 295 k-points) on 16 vCPUs (AMD EPYC), summing to 2.4 min.", "Together these used 1.9 vCPU-hours."]}}